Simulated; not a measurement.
{"material": "amorphous SiO₂/largely crystalline HfO₂ with an oxide layer of 75% Ca and 25% La", "family": "dipole layers between amorphous silica and largely crystalline hafnia", "design": {"dopant": "La", "codopant": "Ca", "share": 75}, "added_cations_1e14_per_cm2": {"Ca": 5.44, "La": 1.81}, "method": "Learned potentials made this structure. NEP89 quenched the two films, and PET-MAD relaxed them, and then, with every mass set to 25 u, melted the middle of the stack at 5000 K, held it at 3200 K for 4.5 ps, cooled it to 1400 K in 9 ps and then to 100 K, and relaxed it. r²SCAN at 500 eV (PAW, Γ point, dipole correction) then relaxed it for up to 12 steps, towards 0.12 eV/Å. Atoms tagged 0 stayed where the potentials put them, and those tagged 2 moved as one body. The undoped stacks' and crystalline oxides' values were calculated beforehand in the DFT code, with the same PAW files. A threshold shift is the vacuum step of a blank, which is the same stack with a layer of HfO₂, less this stack's.", "check_against_measurements": "This method missed its check: for six elements, differences between mean shifts were 0.32 V off, where 0.25 was allowed and predicting no change gives 0.44. That supports a large change's direction, and not its size. The other quantities are unchecked. No measured shift was compared for Ca.", "limits": "There is no silicon channel, gate metal or fixed charge, and the layer was put at the interface by hand. The potentials have no explicit long-range electrostatics. PET-MAD's energies favour large dipoles more than r²SCAN's do, so it probably exaggerates differences between layers. The slab's free faces can set its gap. The melt's height is fixed by an assumed volume for each oxide, which the added thickness mostly repeats.", "note": "This is one small glass. Its step scatters from glass to glass by 0.6 to 1.2 V, depending on the layer, so only the mean of many is a prediction. A state's shares are as the DFT code divides it among the atoms, and another division would give other shares.", "zero_of_the_shifts": "The blank only adds HfO₂ to HfO₂, which should shift nothing, yet its vacuum step lies 0.26 ± 0.05 V from that of the stack with no layer, for an unknown cause. So the zero of these shifts is unsure by about that much, and those from the blank were mostly more negative than the measured ones.", "threshold_shift_of_all_cells_V": {"mean": -0.811, "standard_error": 0.077, "cells": 128, "mean_from_the_stack_with_no_layer": -0.547}, "r2SCAN": {"vacuum_step_hafnia_less_silica_eV": -1.024, "slab_gap_eV": 4.242, "highest_filled_state_shares": {"Si": 0.0, "O": 0.94, "Hf": 0.05, "La": 0.0, "Ca": 0.01}, "lowest_empty_state_shares": {"Si": 0.01, "O": 0.39, "Hf": 0.6, "La": 0.0, "Ca": 0.0}, "threshold_shift_V": -0.828, "largest_force_left_eV_per_angstrom": 0.078, "dopants": {"Ca": {"effective_coordination_number": 4.36, "oxygen_bond_angstrom": 2.315, "share_of_its_oxygens_on_Si": 0.6, "share_of_its_oxygens_on_Hf": 0.56}, "La": {"effective_coordination_number": 4.09, "oxygen_bond_angstrom": 2.344, "share_of_its_oxygens_on_Si": 0.6, "share_of_its_oxygens_on_Hf": 0.4}}, "Si_O_Si_bridges": 38, "oxygens_on_one_Si": 20, "O_O_bonds": 0}, "structure_from_the_learned_potentials": {"cell_angstrom": [10.5, 10.5, 29.0], "elements": "Si Si Si O O O O O Si O O O O O O O O O Si O Si O O O Si O O O O O Si O Si O O Si Si O Si Si Si O O O Si O O O Si O O Si O Si Si O O O O O O O O Si O O O Si Si O Si Si Hf O O Hf Hf O Hf O O O O O O Hf O Hf O Hf Hf O O Hf Hf O O O O Hf O O Hf O O O O Hf Hf Hf O Hf O O O O O Hf O O O O O Hf O Hf Hf O Hf O O O Hf O Hf O O O O O Hf O O O O O La O Ca O O O Ca Ca O O Ca Ca La O Ca", "tags": "10100011001001011011010010101011010110001111011001101101000110010101100012212221222112122222121212221112112111221111212111212122111122222121112111111111111111111", "positions_angstrom": [[6.441, 9.221, 10.527], [5.356, 6.507, 5.947], [5.597, 1.358, 9.222], [4.18, 5.397, 5.786], [1.628, 4.806, 5.714], [1.114, 8.47, 7.881], [1.971, 5.74, 10.477], [1.453, 5.686, 13.496], [8.049, 5.33, 6.159], [6.78, 2.412, 8.612], [8.275, 3.517, 18.019], [6.089, 2.103, 6.095], [2.906, 4.525, 8.01], [4.49, 5.076, 10.071], [0.042, 10.028, 6.082], [9.516, 6.802, 12.135], [5.619, 9.417, 11.911], [6.75, 5.894, 5.354], [3.135, 5.526, 9.319], [5.676, 8.023, 9.752], [1.043, 8.726, 6.289], [7.951, 8.767, 10.935], [2.514, 9.02, 5.73], [9.442, 9.755, 8.415], [0.779, 2.05, 9.423], [4.476, 9.098, 7.633], [10.155, 6.35, 19.824], [7.927, 3.803, 6.667], [2.603, 0.354, 11.54], [8.487, 1.21, 6.864], [5.387, 8.1, 12.886], [0.182, 1.113, 10.691], [0.017, 8.71, 9.039], [8.65, 8.876, 13.52], [3.513, 2.834, 6.073], [1.042, 10.437, 11.364], [8.33, 7.842, 12.244], [0.571, 7.324, 5.628], [4.574, 1.642, 6.446], [4.758, 7.742, 8.467], [3.18, 1.839, 10.976], [0.218, 3.481, 9.699], [4.802, 1.767, 10.569], [2.878, 3.007, 11.988], [0.358, 5.767, 6.067], [2.388, 1.95, 9.554], [0.886, 9.119, 10.386], [5.62, 6.753, 7.53], [9.351, 6.058, 8.593], [2.148, 0.288, 15.758], [8.759, 5.137, 9.774], [4.083, 9.208, 6.052], [0.204, 0.891, 17.364], [0.88, 10.146, 16.531], [9.804, 0.37, 7.286], [9.766, 7.378, 9.408], [4.896, 7.964, 5.328], [0.142, 5.61, 7.688], [4.504, 1.344, 8.051], [6.441, 0.028, 9.581], [9.137, 1.006, 13.841], [0.369, 1.413, 7.991], [4.37, 0.25, 5.628], [5.002, 10.023, 20.032], [9.456, 5.36, 5.332], [4.117, 7.213, 12.517], [3.315, 7.041, 8.633], [9.756, 10.049, 13.867], [4.985, 4.77, 16.108], [8.207, 6.273, 7.479], [3.06, 4.377, 6.387], [7.349, 2.369, 7.076], [4.898, 9.795, 15.992], [9.906, 5.21, 23.616], [6.41, 8.017, 23.671], [9.977, 7.312, 17.954], [1.16, 9.168, 23.24], [9.908, 10.46, 23.617], [8.157, 3.917, 23.245], [0.511, 9.843, 12.79], [1.158, 7.698, 21.85], [1.156, 5.174, 21.658], [2.907, 5.21, 23.612], [8.036, 6.05, 18.23], [8.657, 8.637, 18.561], [2.908, 1.334, 22.142], [3.478, 8.569, 16.452], [8.16, 9.167, 23.245], [6.405, 2.767, 23.672], [6.407, 1.331, 22.147], [1.157, 3.918, 23.24], [8.156, 2.446, 21.858], [6.012, 3.691, 19.744], [2.909, 6.584, 22.142], [7.768, 4.556, 19.614], [4.666, 10.423, 21.659], [3.613, 5.557, 15.711], [2.909, 8.02, 23.667], [4.663, 5.174, 21.66], [4.658, 3.918, 23.242], [5.471, 8.608, 14.404], [1.483, 6.33, 17.794], [1.073, 1.79, 19.043], [8.159, 7.697, 21.856], [1.003, 8.876, 17.589], [2.612, 2.4, 17.57], [8.157, 5.171, 21.662], [3.391, 1.941, 15.714], [6.772, 7.717, 18.516], [8.442, 4.752, 16.454], [4.66, 7.698, 21.854], [9.906, 1.332, 22.145], [3.746, 9.392, 19.274], [4.812, 6.943, 18.204], [9.96, 1.208, 20.05], [2.958, 6.57, 19.999], [8.157, 10.422, 21.662], [1.682, 5.046, 15.32], [6.407, 5.208, 23.619], [0.372, 3.589, 19.067], [5.739, 0.979, 19.745], [6.855, 7.23, 12.741], [1.156, 10.423, 21.658], [4.308, 2.356, 18.791], [9.911, 8.019, 23.668], [4.649, 5.333, 19.492], [4.662, 9.168, 23.243], [1.156, 2.447, 21.851], [1.366, 5.173, 19.541], [6.428, 5.542, 15.909], [6.284, 9.04, 19.93], [10.431, 4.468, 16.128], [6.409, 6.581, 22.146], [4.658, 2.448, 21.852], [9.907, 6.583, 22.144], [6.408, 10.458, 23.621], [2.909, 10.46, 23.61], [8.18, 3.374, 15.066], [2.906, 2.77, 23.666], [2.905, 1.398, 19.981], [2.96, 7.883, 18.168], [3.127, 4.011, 19.611], [9.908, 2.769, 23.669], [4.708, 1.037, 17.219], [4.721, 0.795, 14.63], [9.209, 6.789, 16.197], [0.079, 4.746, 11.472], [6.459, 6.253, 20.073], [8.168, 0.179, 19.337], [4.911, 3.405, 15.189], [10.318, 9.68, 15.359], [6.475, 8.899, 16.89], [1.906, 7.446, 12.137], [10.218, 2.313, 15.439], [1.954, 3.154, 14.909], [4.839, 4.225, 17.655], [4.144, 4.792, 12.367], [6.636, 4.454, 10.16], [6.632, 2.316, 13.763], [6.258, 3.802, 12.248], [7.362, 7.6, 15.165]]}, "structure_after_r2SCAN": {"cell_angstrom": [10.5, 10.5, 29.0], "elements": "Si Si Si O O O O O Si O O O O O O O O O Si O Si O O O Si O O O O O Si O Si O O Si Si O Si Si Si O O O Si O O O Si O O Si O Si Si O O O O O O O O Si O O O Si Si O Si Si Hf O O Hf Hf O Hf O O O O O O Hf O Hf O Hf Hf O O Hf Hf O O O O Hf O O Hf O O O O Hf Hf Hf O Hf O O O O O Hf O O O O O Hf O Hf Hf O Hf O O O Hf O Hf O O O O O Hf O O O O O La O Ca O O O Ca Ca O O Ca Ca La O Ca", "tags": "10100011001001011011010010101011010110001111011001101101000110010101100012212221222112122222121212221112112111221111212111212122111122222121112111111111111111111", "positions_angstrom": [[6.469, 9.238, 10.443], [5.356, 6.507, 5.947], [5.608, 1.356, 9.204], [4.18, 5.397, 5.786], [1.628, 4.806, 5.714], [1.114, 8.47, 7.881], [1.97, 5.766, 10.462], [1.42, 5.85, 13.451], [8.049, 5.33, 6.159], [6.78, 2.412, 8.612], [8.27, 3.675, 17.856], [6.089, 2.103, 6.095], [2.906, 4.525, 8.01], [4.478, 5.078, 10.064], [0.042, 10.028, 6.082], [9.516, 6.873, 12.087], [5.624, 9.478, 11.802], [6.75, 5.894, 5.354], [3.128, 5.528, 9.315], [5.711, 8.002, 9.727], [1.043, 8.726, 6.289], [7.986, 8.833, 10.853], [2.514, 9.02, 5.73], [9.442, 9.755, 8.415], [0.796, 2.076, 9.409], [4.476, 9.098, 7.633], [10.162, 6.515, 19.602], [7.927, 3.803, 6.667], [2.625, 0.339, 11.489], [8.487, 1.21, 6.864], [5.402, 8.168, 12.785], [0.195, 1.128, 10.657], [0.017, 8.71, 9.039], [8.633, 8.979, 13.419], [3.513, 2.834, 6.073], [1.056, 10.459, 11.328], [8.342, 7.915, 12.167], [0.571, 7.324, 5.628], [4.574, 1.642, 6.446], [4.758, 7.742, 8.467], [3.212, 1.83, 10.965], [0.248, 3.508, 9.693], [4.83, 1.728, 10.564], [2.954, 2.98, 12.006], [0.358, 5.767, 6.067], [2.408, 1.978, 9.551], [0.882, 9.124, 10.378], [5.62, 6.753, 7.53], [9.351, 6.058, 8.593], [2.083, 0.465, 15.563], [8.761, 5.137, 9.764], [4.083, 9.208, 6.052], [0.2, 1.045, 17.237], [0.86, 10.306, 16.39], [9.804, 0.37, 7.286], [9.768, 7.377, 9.398], [4.896, 7.964, 5.328], [0.142, 5.61, 7.688], [4.504, 1.344, 8.051], [6.467, 0.021, 9.474], [9.117, 1.112, 13.689], [0.369, 1.413, 7.991], [4.37, 0.25, 5.628], [5.036, 10.223, 19.831], [9.456, 5.36, 5.332], [4.154, 7.249, 12.443], [3.315, 7.041, 8.633], [9.729, 10.151, 13.772], [4.993, 4.913, 15.898], [8.207, 6.273, 7.479], [3.06, 4.377, 6.387], [7.349, 2.369, 7.076], [4.911, 9.958, 15.816], [9.937, 5.411, 23.411], [6.44, 8.218, 23.466], [9.988, 7.467, 17.735], [1.191, 9.369, 23.035], [9.939, 10.661, 23.412], [8.188, 4.119, 23.04], [0.517, 9.911, 12.761], [1.189, 7.899, 21.644], [1.187, 5.375, 21.453], [2.938, 5.412, 23.406], [8.025, 6.229, 18.004], [8.685, 8.804, 18.342], [2.939, 1.536, 21.936], [3.471, 8.758, 16.256], [8.191, 9.368, 23.039], [6.436, 2.969, 23.467], [6.438, 1.532, 21.942], [1.188, 4.119, 23.034], [8.186, 2.648, 21.653], [6.044, 3.899, 19.566], [2.94, 6.785, 21.936], [7.803, 4.764, 19.424], [4.697, 10.625, 21.454], [3.623, 5.715, 15.553], [2.94, 8.222, 23.462], [4.694, 5.376, 21.455], [4.689, 4.119, 23.037], [5.488, 8.73, 14.28], [1.51, 6.459, 17.54], [1.11, 1.972, 18.873], [8.19, 7.898, 21.65], [1.032, 9.033, 17.43], [2.626, 2.559, 17.371], [8.188, 5.372, 21.456], [3.361, 2.098, 15.499], [6.795, 7.914, 18.345], [8.434, 4.87, 16.269], [4.691, 7.9, 21.648], [9.937, 1.533, 21.939], [3.798, 9.58, 19.048], [4.845, 7.114, 17.992], [9.984, 1.409, 19.863], [2.976, 6.769, 19.786], [8.188, 10.623, 21.457], [1.658, 5.236, 15.271], [6.438, 5.409, 23.413], [0.408, 3.767, 18.903], [5.766, 1.174, 19.53], [6.866, 7.308, 12.652], [1.187, 10.624, 21.452], [4.345, 2.534, 18.57], [9.942, 8.221, 23.462], [4.683, 5.507, 19.284], [4.692, 9.369, 23.037], [1.187, 2.648, 21.645], [1.394, 5.358, 19.338], [6.432, 5.674, 15.68], [6.319, 9.242, 19.753], [10.407, 4.566, 16.027], [6.44, 6.783, 21.94], [4.689, 2.65, 21.647], [9.938, 6.784, 21.938], [6.439, 10.659, 23.415], [2.94, 10.662, 23.405], [8.189, 3.456, 14.927], [2.937, 2.971, 23.46], [2.95, 1.589, 19.786], [2.993, 8.05, 17.968], [3.152, 4.209, 19.382], [9.939, 2.971, 23.464], [4.726, 1.227, 16.997], [4.699, 0.926, 14.431], [9.252, 6.915, 15.986], [0.076, 4.811, 11.468], [6.484, 6.458, 19.877], [8.228, 0.358, 19.121], [4.884, 3.566, 14.95], [10.24, 9.82, 15.287], [6.492, 9.096, 16.728], [1.962, 7.522, 12.077], [10.246, 2.443, 15.293], [1.927, 3.353, 14.781], [4.888, 4.369, 17.447], [4.188, 4.801, 12.372], [6.625, 4.531, 10.086], [6.658, 2.344, 13.638], [6.3, 3.843, 12.137], [7.375, 7.737, 15.049]]}, "run_times": ["melt and quench of 2 cells with the learned potential PET-MAD, 64 runs (161 atoms): 1,942 to 5,912 s each on 4 vCPUs (AMD EPYC, Intel Xeon).", "r²SCAN relaxation, 128 runs (161 atoms): 113 to 760 s each on 16 vCPUs (AMD EPYC, Intel Xeon).", "HSE06 single point, 4 runs (161 atoms): 579 to 783 s each on 16 vCPUs (AMD EPYC, Intel Xeon)."]}